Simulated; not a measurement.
{"formula": "LaY3Cu2", "space_group": "P4/mmm", "property": "electric field gradients and quadrupole couplings", "method": {"name": "r²SCAN", "program": "dft", "known_error": "In our tests on 74 crystals, 83 quadrupole couplings of various elements lay typically 10% from the measured ones, and within 25% four times in five, though small ones can be far off."}, "notes": ["The gradients are for atoms at rest. Vzz is the tensor's principal value of largest size. A coupling is the size of eQVzz/h, for the isotope's tabulated quadrupole moment Q (Stone, IAEA, INDC(NDS)-0833, 2021). A site's number counts its element's sites in the structure's order."], "caution": "Some of these results are doubtful; see the notes after them.", "structure": {"cell": {"a": 3.494, "c": 12.604}, "sites": [["La", "1a", 0, 0, 0], ["Y", "1d", 0.5, 0.5, 0.5], ["Y", "2h", 0.5, 0.5, 0.2308], ["Cu", "2g", 0, 0, 0.3606]], "relaxed_in": "r²SCAN", "starting_structure": "a calculated one from the Alexandria database"}, "values": {"sites": {"La": {"Vzz_1e21_V_per_m2": -11.8, "asymmetry": 0.0, "isotope": "139La", "quadrupole_coupling_size_MHz": 58.9, "highest_NQR_line_MHz": 12.6}, "Y1": {"Vzz_1e21_V_per_m2": 0.17, "asymmetry": 0.0}, "Y2": {"Vzz_1e21_V_per_m2": -0.79, "asymmetry": 0.0}, "Cu": {"Vzz_1e21_V_per_m2": 0.49, "asymmetry": 0.0, "Vzz_axis": "along c", "isotope": "63Cu", "quadrupole_coupling_size_MHz": 2.59, "highest_NQR_line_MHz": 1.3}}}, "ground_state": {"method": "r²SCAN", "program": "dft", "energy_above_hull_meV_per_atom": 37, "magnetic_order": "none"}, "notes_on_the_results": {"notes": ["By Löwdin's projections, Cu's d orbitals hold 9.69 electrons, and dxy + dx²−y² − (dxz + dyz)/2 − dz² is 0.00, with z along the axis of Vzz. These counts move charge from anions to cations, so they compare only between sites with like neighbours, and to about 0.03 electron. A positive imbalance makes Vzz more positive, but uneven p orbitals, which aren't counted, often outweigh it.", "At La, Y1 and Y2, a coarser mesh of k-points may change the gradient by up to a quarter, or by 0.04 × 10²¹ V/m² where it is small."]}, "run_times": {"this_property": ["r²SCAN single point with electric field gradients (6 atoms, 2,592 k-points): 15 s on 16 vCPUs (AMD EPYC).", "r²SCAN single point with electric field gradients (6 atoms, 1,200 k-points): 20 s on 4 vCPUs (AMD EPYC).", "r²SCAN single point (6 atoms, 588 k-points): 18 s on 4 vCPUs (AMD EPYC).", "Together these used 6.5 vCPU-minutes."]}}